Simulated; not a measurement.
{"formula": "Li3P", "space_group": "P6_3/mmc", "property": "point defect", "of": {"defect": "S on P's site"}, "method": {"name": "HSE06 supercell at one k-point, with the atoms held where r²SCAN left them after a search in PBEsol, and corrected for its size", "program": "VASP 6.6.1, with our DFT code for the band gap and the permittivities, and pydefect 0.10.1 for the correction"}, "notes": ["Charges from +1 to −1 were calculated, in a supercell of 64 atoms whose images lie 10.5 Å apart. There, at one mean-value k-point, away from Γ, VASP relaxed ten defect structures with PBEsol, and then, with r²SCAN, the best at each charge that the defect held. A relaxation stops, often at its first step in the second functional, once it is predicted to gain under 4 meV more in the first or 8 meV in the second, and that gain is counted. One that runs out of steps may have up to 50 meV left. The size correction (after Kumagai and Oba) uses a static permittivity of 10.9 to 11.0 by axis.", "Only the nearest neighbours are listed, so longer bonds may be left out.", "A shallow level's depth isn't the hybrid's own, since the model takes its mass and permittivity from the study in r²SCAN."], "caution": "Some of these results are doubtful; see the notes after them.", "values": {"host_band_gap_eV": 1.3, "stable_charges": [1, 0], "transition_levels": [{"charges": "+1/0", "above_valence_band_eV": 1.27, "below_conduction_band_eV": 0.04, "kind": "shallow donor"}]}, "structure": {"cell": {"a": 4.229, "c": 7.557}, "sites": [["Li", "2b", 0, 0, 0.25], ["Li", "4f", "1/3", "2/3", 0.5843], ["P", "2c", "1/3", "2/3", 0.25]], "relaxed_in": "r²SCAN", "starting_structure": "a measured one from the Crystallography Open Database"}, "ground_state": {"method": "r²SCAN", "program": "our DFT code", "energy_above_hull_meV_per_atom": 0, "magnetic_order": "none"}, "notes_on_the_results": {"notes": ["VASP then ran HSE06 on two of the defect's structures and on the perfect cell, with the atoms held. Those are the states that were stable in r²SCAN or might become so, and the hybrid hasn't tested any other charge. The valence-band top is the perfect cell's highest level, moved by r²SCAN's step from its k-point to the true top, and the gap of 1.3 eV is HSE06's by our DFT code.", "As the Fermi level rises through the gap, the defect's charge goes from +1 to 0. (+1/0) is shallow: no deeper state of its electron was found, and a hydrogen-like model with a calculated band mass of 0.32 free-electron masses binds it by roughly 0.036 eV. No negative state was found to be stable in the gap.", "Counting from the valence-band top, the study from r²SCAN's energies, in the same gap, has (+1/0) shallow, about 0.036 eV from the conduction-band bottom by a hydrogen-like model.", "At a charge of +1, it has 11 Li at 2.42 to 2.89 Å, where P had 11 Li at 2.44 to 2.74 Å.", "In HSE06 some of the charge is in a band at a charge of 0, so that state is left out.", "At a charge of −1 the extra electrons spread widely from each of the search's usual starting structures that settled in PBEsol, whose conduction band lies too low. So four distorted starting structures were relaxed again at a k-point where that band lies 0.78 eV higher. None gave a settled structure with those electrons localised in the gap. A DX centre isn't ruled out.", "These further numbers aren't settled. A state at a charge of 0 isn't counted, since some of the charge is in a band. If it is counted, then by HSE06's own states, at +1 and 0, (+1/0) lies 0.32 eV inside the conduction band. The energy of so spread an electron depends on the cell. At its one k-point, the perfect crystal's lowest empty level lies 0.65 eV above the conduction-band bottom, and the electron gains up to 0.14 eV by exchange with itself.", "The remaining notes are on the crystal's structure and ground state.", "Learned potentials relaxed some other structures of this formula and put them higher, and DFT didn't calculate them, so one may still be lower.", "At its size, the gap in r²SCAN is typically 20 to 40% too narrow, by our tests, and can be under half the real one."], "on_the_method": {"known_error": "Twenty donors' levels were 0.13 eV from measured ones on average, but the eight deeper than 0.1 eV were 0.3 off and the worst 1.2."}}, "run_times": {"this_property": ["Our DFT code, r²SCAN single point (8 atoms, 108 k-points): 4 s on 4 vCPUs (Intel Xeon).", "Our DFT code, HSE06 single point with band energies (8 atoms, 196 k-points, bands at 2 k-points): 25 s on 16 vCPUs (Intel Xeon).", "Our DFT code, r²SCAN single point with band energies (8 atoms, 196 k-points, bands at 4 k-points): 6 s on 4 vCPUs (Intel Xeon).", "Our DFT code, r²SCAN DFPT Γ-point phonons, permittivity and Born charges with their ground state (8 atoms, 196 k-points, further k-points of its own for the field's response): 17 s on 16 vCPUs (Intel Xeon).", "pydefect, finite-size charge corrections, 10 runs: 2 to 3 s each on 4 vCPUs, summing to 21 s.", "Its runs, timed or not, include those on the perfect crystal, and the semilocal search for the defect's structures."]}}